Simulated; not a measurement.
{"formula": "YIr2Al3", "space_group": "P6/mmm", "property": "optical response and colour of a metal", "method": {"name": "r²SCAN", "program": "dft", "known_error": "In our tests on 21 metals, its reflectance near 633 nm missed the measured one by 4 percentage points in the median, but by 19 to 28 in copper, TiN and AuAl₂, and in an earlier test by 38 in VN."}, "notes": ["The spectrum is that of independent particles, without local fields or spin–orbit coupling. The free electrons' damping isn't calculated, but taken as 0.1 eV. The transitions between bands are smeared by 0.1 eV, and their lifetimes, which would smooth peaks and dips, are left out.", "A reflectance is a flat surface's at normal incidence, and the colour is that of its mirror reflection in daylight. They and ε are means over polarisations. The film is free-standing and has that mean ε, and the sunlight is AM1.5G. The sphere is far smaller than the wavelength, and a value for a range is a mean over photon energy. The dip is the lowest clear local minimum from 390 to 750 nm, and its place is only rough.", "These are the figures of the magnetic order that is given, and can change much with that order. The plasma energy and colour can be far off if the moments are false.", "The lowest plasmon is taken as the first energy at which ε₁ rises through zero with an ε₂ under 2, or under 5 if that zero is sharp. The strongest peak of energy loss can lie far higher. Over 8 eV ε₁ often grazes zero, so the plasmon can be many eV wide, and another zero could have counted. Its energy hasn't been tested against measurement."], "caution": "The crystal's structure or ground state is in some doubt; see the notes after the results.", "values": {"unscreened_plasma_energy_of_free_electrons_eV": 4.88, "least_unscreened_plasma_energy_over_polarisations_eV": 3.34, "polarisation_of_plasmon_and_onset": "along c", "lowest_plasmon_eV": 17.39, "interband_onset_eV": null, "reflectance_percent": {"450 nm": 35, "550 nm": 38, "633 nm": 48, "650 nm": 50}, "permittivity_at_633_nm": {"ε1": -1.8, "ε2": 8.8}, "dip_in_reflectance": {"wavelength_nm": 440, "reflectance_percent": 34}, "interband_ε2": {"0.5 eV": 39, "0.75 eV": 32, "1 eV": 34, "1.25 eV": 26, "1.5 eV": 12, "2 eV": 8.3, "3 eV": 9.8, "5 eV": 10}, "plasmonic_quality_−ε1/ε2_at_633_nm": 0.21, "colour_CIELAB": {"L*": 69, "a*": 4, "b*": 5, "C*": 7}, "sunlight_absorbed_by_an_opaque_piece_percent": 43, "daylight_through_a_10_nm_film_percent": 44, "width_of_hyperbolic_range_eV": 0.0, "absorption_of_a_small_sphere_in_water_um2_per_um3": {"400 to 700 nm": 20, "700 to 1350 nm": 5.9}, "mean_interband_ε2_from_800_to_2500_nm": 28}, "structure": {"cell": {"a": 5.388, "c": 4.071}, "sites": [["Y", "1a", 0, 0, 0], ["Ir", "2c", "1/3", "2/3", 0], ["Al", "3g", 0.5, 0, 0.5]], "relaxed_in": "r²SCAN", "starting_structure": "a calculated one from the Alexandria database"}, "ground_state": {"method": "r²SCAN", "program": "dft", "energy_above_hull_meV_per_atom": 87, "magnetic_order": "ferromagnetic", "kind_of_order_is_decided_in_this_method": false}, "notes_on_the_results": {"notes": ["The free electrons' plasma energy is 4.88 eV (3.3 across c and 7.0 along c). The plasmon is given for light polarised along c, where the crystal conducts best. That polarisation's ε₁ first rises through zero at 2.27 eV, but with an ε₂ of 9.5 that is too damped to count as a plasmon. The lowest zero that is sharp, or has little loss, is the plasmon at 17.39 eV.", "Up to 8 eV, the mean ε₂ of the transitions between bands has local peaks of 11 at 3.7 eV and 11 at 5.0 eV. For light polarised along c, the ε₂ of the transitions between bands is already over 1 at 0.3 eV, the lowest energy that is looked at, so no onset is given. A clear window, in which it stays under 1 just above the plasmon, is looked for only where the plasmon lies under 5 eV.", "At 633 nm, by axis, ε is 0.30 + 9.9i across c and −6.1 + 6.5i along c. Depending on the polarisation, it reflects 41% across c and 61% along c, a contrast of 20 points.", "Between 0.5 and 5 eV, a small sphere of it in water absorbs with its most prominent peak at 2.04 eV, where its cross-section for each volume is 23 μm² per μm³ and ε is −4.0 + 6.9i for the polarisation that absorbs most. By 5 eV that cross-section has risen further, to 41. The sphere's plasmon needs ε₁ near −3.5 and a small ε₂.", "From 4.95 eV to 6.29 eV, ε₁ is negative for one polarisation and positive for another, and that is the widest of several such stretches. But to count as hyperbolic it has to be larger in size than ε₂ in both, and no such range is 0.05 eV wide. Within that stretch it comes nearest at 5.16 eV, where ε is 2.0 + 8.8i across c and −2.6 + 11i along c.", "The remaining notes are on the crystal's structure and ground state.", "The magnetic order is undecided, since the lowest states are too close to rank with confidence. DFT often gives a metal weak moments that the real one lacks, so this one's may not be real."]}, "run_times": {"this_property": ["r²SCAN single point with independent-particle optics (6 atoms, 972 k-points, 74 bands, k·p interpolation between the k-points, spin-polarised): 2.1 min on 4 vCPUs (Intel Xeon)."]}}